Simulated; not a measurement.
{"formula": "CaY2F8", "space_group": "P4/mmm", "property": "refractive index and optical absorption", "method": {"name": "r²SCAN by independent particles, moved to HSE06's gap, without excitons, local fields, phonons or spin–orbit coupling", "program": "dft", "known_error": "In our tests on 54 crystals with direct gaps over 1.2 eV, it missed the refractive index measured below the gap by 3% on average, while Abbe numbers were about a quarter too high, and absorption near the edge was often only half the measured."}, "notes": ["The onsets rest on HSE06's gap, which is too narrow in such halides, and leave out excitons, which lower a real edge and so take back part of that error. In our tests on five, that gap lay from 1.5 eV under the measured edge of absorption to 0.3 above it.", "The remaining notes are on the crystal's structure and ground state.", "The gap of a halide in r²SCAN is typically 25 to 35% too narrow, by our tests."], "caution": "The crystal's structure or ground state is in some doubt; see the notes after the results.", "structure": {"cell": {"a": 5.368, "c": 5.488}, "sites": [["Ca", "1a", 0, 0, 0], ["Y", "2e", 0, 0.5, 0.5], ["F", "8r", 0.2415, 0.2415, 0.27]], "relaxed_in": "r²SCAN", "starting_structure": "a calculated one from the Alexandria database"}, "values": {"refractive_index_at_long_wavelengths": 1.47, "electronic_permittivity": 2.17, "refractive_index_at_589_nm": 1.48, "refractive_index_at_589_nm_by_polarisation": {"across c": 1.48, "along c": 1.47}, "birefringence_at_long_wavelengths": 0.008, "birefringence_at_589_nm": 0.008, "abbe_number": 100, "onset_of_direct_absorption_at_1_per_μm_eV": 10.05, "onset_above_band_gap_eV": 0.82, "onset_of_direct_absorption_at_10_per_μm_eV": 10.5, "direct_absorption_at_589_nm_per_μm": 0, "efficiency_of_an_ideal_solar_cell_0.5_μm_thick_by_direct_absorption_percent": 0.0}, "ground_state": {"method": "r²SCAN", "program": "dft", "energy_above_hull_meV_per_atom": 80, "magnetic_order": "none"}, "notes_on_the_results": {"notes": ["Every transition is moved up by 1.59 eV, which makes the least direct gap 9.23 eV, as in HSE06. That is also its band gap.", "The transition across r²SCAN's least direct gap, at Γ, is forbidden or nearly so: its Kane energy 2|p|²/m is under 0.01 eV. The first transition at that point whose mean Kane energy is 1 eV or more lies 0.92 eV higher.", "Direct absorption that is under 1 per μm, but can still matter in a thick piece, begins at the least direct gap of 9.23 eV.", "Some polarisation reaches 1 per μm at 9.97 eV, and at 10.12 eV all of them do, a spread of 0.15 eV. By axis, it is first reached at 10.12 eV across c and 9.97 eV along c.", "Up to 16 eV, the mean ε₂, smoothed by 0.1 eV, has peaks of 3.9 at 12.4 eV and 3.9 at 13.6 eV.", "The remaining notes are on the crystal's structure and ground state.", "Another structure of this formula, one built by analogy with a form of BaY₂F₈, in space group C2/m, lies 16 meV per atom below the crystal."]}, "run_times": {"this_property": ["HSE06 single point (11 atoms, 32 k-points): 7 s on 16 vCPUs (Intel Xeon).", "r²SCAN single point with independent-particle optics (11 atoms, 96 k-points, 48-point k-mesh for the optics, 101 bands, k·p interpolation between the k-points): 31 s on 4 vCPUs (Intel Xeon).", "r²SCAN single point with independent-particle optics (11 atoms, 96 k-points, 1 k-point for the optics, 43 empty bands): 8 s on 4 vCPUs (Intel Xeon).", "Together these used 4.5 vCPU-minutes."]}}